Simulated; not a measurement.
{"formula": "LiFeSi2O6", "space_group": "C2/c", "property": "band gap", "method": {"name": "HSE06, without phonons or spin–orbit coupling", "program": "dft", "known_error": "In our tests on 44 magnetic insulators of 3d metals, HSE06 missed the measured gap, mostly an edge of absorption, by 0.7 eV on average, and was usually too wide."}, "notes": ["Whether the gap is direct is judged in the zone of the magnetic cell, which is twice as large as the crystal's primitive cell and folds its bands.", "Excitations within a partly filled d shell can absorb light far below this gap.", "The remaining notes are on the crystal's structure and ground state.", "r²SCAN+U can choose the wrong magnetic order, or give one to a crystal that really has none."], "structure": {"cell": {"a": 9.673, "b": 8.712, "c": 5.302, "beta": 110.26}, "sites": [["Li", "4e", 0, 0.2488, 0.25], ["Fe", "4e", 0, 0.6025, 0.25], ["Si", "8f", 0.2025, 0.0894, 0.7336], ["O", "8f", 0.1169, 0.4145, 0.1498], ["O", "8f", 0.1316, 0.2575, 0.666], ["O", "8f", 0.1441, -0.0044, 0.4506]], "relaxed_in": "r²SCAN+U (U = 2.5 eV on Fe)", "starting_structure": "a measured one from the Crystallography Open Database"}, "values": {"band_gap_eV": 4.02, "gap_type": "indirect, but nearly direct", "least_direct_gap_eV": 4.05, "sizes_of_the_largest_moments_within_atomic_spheres_μB": {"Fe": 4.02, "O": 0.12}}, "ground_state": {"method": "r²SCAN+U", "program": "dft", "energy_above_hull_meV_per_atom": 0, "band_gap_eV": 2.91, "magnetic_order": "antiferromagnetic"}, "run_times": {"this_property": ["HSE06 single point with band energies (40 atoms, 20 k-points, bands at 8 k-points, spin-polarised): 1.8 min on 16 vCPUs (AMD EPYC)."]}}